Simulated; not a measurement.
{"formula": "Sn2SBrCl", "space_group": "P2/c", "property": "spin–orbit splittings at the band edges", "method": {"name": "r²SCAN with spin–orbit coupling", "program": "dft", "known_error": "In our tests on 11 semiconductors with no atom heavier than tellurium, r²SCAN's split-off energies were typically 5% under the measured ones (in Carrier and Wei, arXiv:cond-mat/0403409), while its gaps are usually too narrow, and its spin splittings have had only one test against measurement (Sakano et al., arXiv:1205.3005)."}, "notes": ["The bands, and so the gap, were made self-consistent with spin–orbit coupling, with no atom moved.", "The crystal has an inversion, which with time reversal keeps every level twofold, so no band's spins are split.", "Coordinates of k are in the reciprocal axes of the conventional cell."], "caution": "The crystal's structure or ground state is in some doubt; see the notes after the results.", "values": {"r²SCAN_gap_without_the_coupling_eV": 1.1, "r²SCAN_gap_with_the_coupling_eV": 1.07, "valence_top_at": "Γ", "conduction_bottom_at": "zone-boundary point k = (0, 0.5, 0)", "valence_spin_splitting_meV": 0, "valence_spin_splitting_coefficient_α_eV_Å": 0, "conduction_spin_splitting_meV": 0, "conduction_spin_splitting_coefficient_α_eV_Å": 0}, "structure": {"cell": {"a": 7.111, "b": 6.646, "c": 6.806, "beta": 111.56}, "sites": [["Sn", "4g", 0.2439, 0.3104, 0.0774], ["S", "2e", 0, 0.4893, 0.25], ["Br", "2f", 0.5, 0.7019, 0.25], ["Cl", "2a", 0, 0, 0]], "relaxed_in": "r²SCAN+rVV10", "starting_structure": "a calculated one from the Alexandria database"}, "ground_state": {"method": "r²SCAN+rVV10", "program": "dft", "energy_above_hull_meV_per_atom": 78, "magnetic_order": "none"}, "notes_on_the_results": {"notes": ["Without the coupling, neither edge is a threefold level that lies clear of the other bands, so no split-off energy is given.", "The remaining notes are on the crystal's structure and ground state.", "At its size, the gap in r²SCAN+rVV10 is typically 20 to 40% too narrow, by our tests, and can be under half the real one."]}, "run_times": {"this_property": ["r²SCAN single point, 2 runs (10 atoms): 14 s (36 k-points) and 20 s (150 k-points) on 4 vCPUs (Intel Xeon).", "r²SCAN single point with band energies (10 atoms, 36 k-points, bands at 84 k-points): 9 s on 16 vCPUs (Intel Xeon).", "r²SCAN single point with band energies (10 atoms, 36 k-points, bands at 20 k-points): 16 s on 4 vCPUs (Intel Xeon).", "r²SCAN+SOC single point with band energies (10 atoms, 36 k-points, with a search for the band edges over many further k-points): 7 s on 16 vCPUs (Intel Xeon).", "Together these used 7.6 vCPU-minutes."]}}